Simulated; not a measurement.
{"formula": "Rb3Cu2HgCl9", "space_group": "P-3m1", "property": "magnetic ground state among collinear orders", "method": {"name": "r²SCAN+rVV10", "program": "dft", "known_error": "On oxides and halides that come out as metals without a U in our tests, it told rightly whether a magnet has a net moment or is an antiferromagnet in 25 of 44, and gave moments to 32 of 38 that have no magnetic order. Its competing phases and elements may have used any of our builds. Put on one zero, their energies agreed within 0.13 meV per atom in nine of ten, but about one magnetic run in fifty ended in another state."}, "notes": ["The moments are spins alone, and a site's is that within a sphere whose radius is about 0.4 of its atom's shortest bond.", "A label such as Cl1 counts that element's sites, in the structure's order.", "The values with spin–orbit coupling rest on a further run, with no atom moved and the spins started along c. All the others leave it out.", "r²SCAN binds monovalent Cu in halides too weakly against divalent Cu and the metal, by 0.3 to 0.5 eV for each Cu atom in our tests against measurement. So it makes the real CuCl, CuBr and CuI unstable, and halides with less Cu too stable.", "Without a U, r²SCAN+rVV10 can turn an insulating oxide or halide with moments into a metal.", "r²SCAN+rVV10 can give a metal moments that are too large, or that the real one lacks, and can choose the wrong order."], "caution": "Some of these results are doubtful; see the notes after them.", "values": {"magnetic_order": "antiferromagnetic", "kind_of_order_is_decided_in_this_method": true, "net_moment_μB_per_formula_unit": 0.0, "site_moments_μB": {"Cu": [0.39, -0.39], "Cl1": [0.08, -0.08, 0.0], "Cl2": [0.03, -0.03]}, "with_spin_orbit": {"sizes_of_spin_moments_μB": {"Cu": 0.4}}, "without_it_on_the_same_k_points": {"sizes_of_spin_moments_μB": {"Cu": 0.41}}, "list_of_orders": [{"order": "the ground state's order (spins opposed in 1/3 of the Cu–Cu pairs at 4.82 Å and 1/3 at 7.19 Å)", "energy_meV_per_magnetic_atom": -5.2}, {"order": "spins opposed in none of the Cu–Cu pairs at 4.82 Å and all at 7.19 Å (0.2 μB on Cu)", "energy_meV_per_magnetic_atom": -3.2}, {"order": "spins opposed in 2/3 of the Cu–Cu pairs at 4.82 Å and 1/3 at 7.19 Å (0.2 μB on Cu)", "energy_meV_per_magnetic_atom": -2.3}, {"order": "spins opposed in all of the Cu–Cu pairs at 4.82 Å and none at 7.19 Å (0.2 μB on Cu)", "energy_meV_per_magnetic_atom": -0.1}, {"order": "parallel spins (0.2 μB on Cu)", "energy_meV_per_magnetic_atom": 0}]}, "structure": {"cell": {"a": 6.994, "c": 8.606}, "sites": [["Rb", "1a", 0, 0, 0], ["Rb", "2d", "1/3", "2/3", 0.3322], ["Cu", "2d", "1/3", "2/3", 0.8464], ["Hg", "1b", 0, 0, 0.5], ["Cl", "3e", 0.5, 0, 0], ["Cl", "6i", 0.1738, 0.8262, 0.6797]], "relaxed_in": "r²SCAN+rVV10", "starting_structure": "a calculated one from the Alexandria database"}, "ground_state": {"method": "r²SCAN+rVV10", "program": "dft", "energy_above_hull_meV_per_atom": 28}, "notes_on_the_results": {"notes": ["By their coarse meshes of k-points, the list's energies can be several meV off.", "Spins are opposed in 1/3 of the Cu–Cu pairs at 4.83 Å. The spins form (100) layers 2.0 to 4.0 Å apart, two up and two down. The pairs that Cl bridges at over 140° are Cu–Cl–Cu at 4.83 Å (180°), 1/3 opposed.", "This is the lowest state found from nine collinear starts. The list's distances and energies, per Cu, are from rougher runs with fewer k-points, on the structure relaxed from parallel spins. With the two compared states relaxed and with the full k-points, this state lies 13.4 meV per Cu below parallel spins. The list leaves out the state without moments, which lies at +3.1.", "In its magnetic order, a distortion strains the crystal by up to 0.7% and shifts atoms by up to 0.05 Å, which is averaged out in the structure that is given. Before that averaging, Cu has 6 Cl at 2.35 to 2.44 Å.", "The ground state's Fermi level lies about 0.6 eV below a gap of about 0.7 eV, with 4 holes between them for every 30 atoms."]}}